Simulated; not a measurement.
{"formula": "Y3CuSiS7", "space_group": "P6_3", "property": "point defect", "of": {"defect": "Cu vacancy"}, "method": {"name": "DD-RSH-CAM supercell at one k-point, with the atoms held where r²SCAN left them after a search in PBEsol, and corrected for its size", "program": "VASP 6.6.1, with our DFT code for the band gap and the permittivities, and pydefect 0.10.1 for the correction"}, "notes": ["Charges from +1 to −1 were calculated, in a supercell of 48 atoms whose images lie 9.9 Å apart. There, at one mean-value k-point, away from Γ, VASP relaxed nine defect structures with PBEsol, and then, with r²SCAN, the best at each charge that the defect held. A relaxation stops, often at its first step in the second functional, once it is predicted to gain under 4 meV more in the first or 8 meV in the second, and that gain is counted. One that runs out of steps may have up to 50 meV left. The size correction (after Kumagai and Oba) uses a static permittivity of 14.5 to 17.0 by axis.", "The remaining notes are on the crystal's structure and ground state.", "r²SCAN puts Cu's and Ag's filled d levels too high, so such a compound's gap is typically 0.6 to 1.1 eV too narrow, and can close."], "caution": "Some of these results are doubtful; see the notes after them.", "structure": {"cell": {"a": 9.887, "c": 5.704}, "sites": [["Y", "6c", 0.1291, 0.3574, 0], ["Cu", "2a", 0, 0, 0.4558], ["Si", "2b", "1/3", "2/3", 0.5892], ["S", "2b", "1/3", "2/3", 0.2209], ["S", "6c", 0.0941, 0.2565, 0.4713], ["S", "6c", 0.1072, 0.5835, 0.7375]], "relaxed_in": "r²SCAN", "starting_structure": "a calculated one from the Materials Project"}, "values": {"host_band_gap_eV": 3.12, "stable_charges": [1, -1], "further_charges_may_be_stable": true, "transition_levels": [{"charges": "+1/-1", "above_valence_band_eV": 0.59, "below_conduction_band_eV": 2.53}]}, "ground_state": {"method": "r²SCAN", "program": "our DFT code", "energy_above_hull_meV_per_atom": 0, "magnetic_order": "none"}, "notes_on_the_results": {"notes": ["VASP then ran DD-RSH-CAM on three of the defect's structures and on the perfect cell, with the atoms held. Those are the states that were stable in r²SCAN or might become so, and the hybrid hasn't tested any other charge. The valence-band top is the perfect cell's highest level, moved by r²SCAN's step from its k-point to the true top, and the gap of 3.1 eV is DD-RSH-CAM's by our DFT code. DD-RSH-CAM's share of exact exchange falls from 100% at short range to 15% at long range, which is the inverse of the crystal's electronic permittivity, and is half way between at 0.4 Å. In our tests DD-RSH-CAM gives Cu₂O its measured gap, but makes those of CuCl, CuBr and CuI 0.5 to 0.8 eV too wide.", "As the Fermi level rises through the gap, the defect's charge goes from +1 to −1. (+1/−1) lies 0.59 eV above the valence-band top and 2.53 eV below the conduction-band bottom. It takes more than one electron at once (negative U), and there the charge 0 lies 0.13 eV higher.", "Counting from the valence-band top, the study from r²SCAN's energies, in HSE06's gap of 2.7 eV, has (+1/−1) at 0.24 eV. That puts (+1/−1) 2.51 eV below HSE06's conduction-band bottom.", "At a charge of −1, its 3 nearest S (at first 2.22 Å away) move by under 0.05 Å on average. At a charge of +1, its 3 nearest S (at first 2.22 Å away) move by up to 0.2 Å outwards and 0.8 Å inwards, and two S have formed a bond of 2.11 Å.", "The study in r²SCAN has these doubts, which the hybrid hasn't tested. With the Fermi level at the valence-band top, Si on Cu's site and a distant vacancy of Si together cost 0.7 eV less, so there this vacancy may turn into such a pair."], "on_the_method": {"known_error": "This sort of defect wasn't checked systematically, but donors' levels deeper than 0.1 eV were 0.4 eV from measured ones on average, and anion vacancies' 0.2 eV."}}, "run_times": {"this_property": ["Our DFT code, r²SCAN DFPT permittivity and Born charges with their ground state (24 atoms, 45 k-points, further k-points of its own for the field's response): 36 s on 16 vCPUs (AMD EPYC).", "Our DFT code, RPA@r²SCAN dielectric matrix at one q-point with its ground state (24 atoms, 2 k-points, 2,014 empty bands, 150 eV screening cutoff): 2.4 min on 16 vCPUs (Intel Xeon).", "Our DFT code, DD-RSH-CAM single point (24 atoms, 36 k-points): 4.2 min on 16 vCPUs (Intel Xeon).", "Our DFT code, DD-RSH-CAM's screened stand-in single point with band energies (24 atoms, 36 k-points, bands at 2 k-points): 4.9 min on 16 vCPUs (Intel Xeon).", "Our DFT code, r²SCAN single point (24 atoms, 36 k-points): 24 s on 4 vCPUs (Intel Xeon).", "Our DFT code, HSE06 single point with band energies (24 atoms, 36 k-points, bands at 2 k-points): 3.7 min on 16 vCPUs (Intel Xeon).", "Our DFT code, r²SCAN single point with band energies (24 atoms, 45 k-points, bands at 4 k-points): 35 s on 4 vCPUs (Intel Xeon).", "Our DFT code, r²SCAN DFPT Γ-point phonons, permittivity and Born charges with their ground state (24 atoms, 45 k-points, further k-points of its own for the field's response): 1.9 min on 16 vCPUs (AMD EPYC).", "pydefect, finite-size charge corrections, 17 runs: 1 to 5 s each on 4 vCPUs (AMD EPYC), summing to 55 s.", "Its runs, timed or not, include those on the perfect crystal, and the semilocal search for the defect's structures."]}}